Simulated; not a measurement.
{"formula": "BiSbF8", "space_group": "P2_1/m", "property": "large polarons", "method": {"name": "r²SCAN+rVV10, by Fröhlich's model and Feynman's solution of it, from the band masses, the Born charges and the vibrations at Γ, with the response to a field in r²SCAN", "program": "dft", "known_error": "In our tests on six simple semiconductors and halides, the electrons' coupling lay within 20% of the value that follows from measurements in five (listed by Devreese, arXiv:cond-mat/0004497) and was half of it in CuCl (whose measured phonon we took from memory), and holes, edges of d or f bands and compounds of Pb, Bi or Po weren't tested."}, "notes": ["Spin–orbit coupling is left out. Where an edge is made of the levels of Bi or Sb, other than s levels, it can change that carrier's mass severalfold, and the other values change with the mass.", "Masses are in electron masses, at the polar phonons' energy from each band edge, and α is the Fröhlich coupling. The model leaves out short-range forces, which can trap a carrier whatever its α.", "Here k is in the reciprocal vectors of the cell that is given.", "The remaining notes are on the crystal's structure and ground state.", "Without spin–orbit coupling, the gap in r²SCAN+rVV10 of a compound of Pb, Bi or Po can be far wider than the real one, as it is in PbTe and Bi₂Te₃.", "With spin–orbit coupling a gap in r²SCAN+rVV10 is usually too narrow, so it needn't be nearer the real one than the gap without."], "caution": "Some of these results are doubtful; see the notes after them.", "values": {"electron_frohlich_coupling": 5.31, "electron_polaron_binding_meV": 225, "electron_polaron_mass_m_e": null, "hole_frohlich_coupling": 12.9, "hole_polaron_binding_meV": null, "hole_polaron_mass_m_e": null, "mean_longitudinal_polar_phonon_meV": 39}, "structure": {"cell": {"a": 6.265, "b": 6.631, "c": 7.128, "beta": 105.08}, "sites": [["Bi", "2e", 0.0764, 0.25, 0.4198], ["Sb", "2e", 0.6902, 0.25, 0.8118], ["F", "2e", -0.0454, 0.25, 0.7208], ["F", "2e", 0.446, 0.25, -0.0863], ["F", "2e", 0.506, 0.25, 0.5545], ["F", "2e", 0.8831, 0.25, 0.0679], ["F", "4f", 0.1954, 0.5309, 0.6088], ["F", "4f", 0.2868, 0.4659, 0.1986]], "relaxed_in": "r²SCAN+rVV10", "starting_structure": "a guess, made by putting other elements into another crystal's structure, and relaxing or resizing it with learned potentials"}, "ground_state": {"method": "r²SCAN+rVV10", "program": "dft", "energy_above_hull_meV_per_atom": 0, "magnetic_order": "none"}, "notes_on_the_results": {"notes": ["ε∞ is 2.50 and ε₀ is 10.4, and 1/ε∞ − 1/ε₀, as a mean over directions, is 0.294. The longitudinal polar modes that screen most lie between 13 and 83 meV. One mean stands for them only roughly.", "Electrons, at the zone-boundary point k = (0, 0, 0.5): the conductivity mass is 0.83, and α uses ⟨√m⟩² = 0.86. Summed over the polar modes, α is 5.31, and with a mean phonon of 39 meV the length √(ħ/2mω) is 10.6 Å. The polaron is bound by 225 meV, and its mass is 4.2. With the band's anisotropy, the coupling is taken to add to the polaron's mass as α = 5.52 would in a round band. The polaron's mass counts as no value, since at so strong a coupling it rises steeply with any error in α, and the carrier may trap itself.", "Holes, at Γ: the conductivity mass is 4.3, and α uses ⟨√m⟩² = 5.2. Summed over the polar modes, α is 12.93, and with a mean phonon of 39 meV the length √(ħ/2mω) is 4.3 Å. The polaron is bound by 803 meV, and its mass is 4400. With the band's anisotropy, the coupling is taken to add to the polaron's mass as α = 15.89 would in a round band. By direction and band, the masses run from about 2.4 to 21 or more, so one mass stands for them only roughly. The polaron's binding and mass count as no value, since so strongly coupled a carrier may well trap itself and hop, which a large polaron's model doesn't describe.", "The remaining notes are on the crystal's structure and ground state.", "The crystal's relaxation moved far from the starting structure.", "An estimate puts this formula's other structure higher. It rests on a stored DFT result in the DFT code's r²SCAN+D4, shifted by a fit to the scale of the DFT code's r²SCAN+rVV10. Only the shift depends on a structure that a learned potential relaxed."]}, "run_times": {"this_property": ["r²SCAN+rVV10 finite-difference Γ-point phonons with their ground state (20 atoms, 36 k-points): 2.7 min on 16 vCPUs (Intel Xeon).", "r²SCAN DFPT permittivity and Born charges with their ground state (20 atoms, 36 k-points, further k-points of its own for the field's response): 15 s on 16 vCPUs (AMD EPYC).", "r²SCAN+rVV10 single point with band energies, 2 runs (20 atoms, 36 k-points, bands at 105 k-points): 9 to 18 s each on 16 vCPUs.", "Together these used 54 vCPU-minutes."]}}